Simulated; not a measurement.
{"formula": "Ba2YScS5", "space_group": "Cmc2_1", "property": "spin–orbit splittings at the band edges", "method": {"name": "r²SCAN with spin–orbit coupling", "program": "dft", "known_error": "In our tests on 11 semiconductors with no atom heavier than tellurium, r²SCAN's split-off energies were typically 5% under the measured ones (in Carrier and Wei, arXiv:cond-mat/0403409), while its gaps are usually too narrow, and its spin splittings have had only one test against measurement (Sakano et al., arXiv:1205.3005)."}, "notes": ["The bands, and so the gap, were made self-consistent with spin–orbit coupling, with no atom moved.", "Coordinates of k are in the reciprocal axes of the conventional cell.", "The remaining notes are on the crystal's structure and ground state.", "The gap in r²SCAN+rVV10 is typically 20 to 30% too narrow, by our tests."], "structure": {"cell": {"a": 4.187, "b": 17.012, "c": 13.14}, "sites": [["Ba", "4a", 0, 0.1066, 0], ["Ba", "4a", 0, 0.1425, 0.3844], ["Y", "4a", 0, 0.2121, 0.673], ["Sc", "4a", 0, 0.4736, 0.2348], ["S", "4a", 0, 0.0517, 0.64], ["S", "4a", 0, 0.2832, 0.0375], ["S", "4a", 0, 0.3234, 0.3059], ["S", "4a", 0, 0.3726, 0.6905], ["S", "4a", 0, 0.4899, 0.9119]], "relaxed_in": "r²SCAN+rVV10", "starting_structure": "a calculated one from the Alexandria database"}, "values": {"r²SCAN_gap_without_the_coupling_eV": 2.2, "r²SCAN_gap_with_the_coupling_eV": 2.19, "valence_top_at": "Γ", "conduction_bottom_at": "zone-boundary point k = (0, 1, 0)", "valence_spin_splitting_meV": 0, "valence_spin_splitting_coefficient_α_eV_Å": 0.05, "conduction_spin_splitting_meV": 0, "conduction_spin_splitting_coefficient_α_eV_Å": "under 0.05"}, "ground_state": {"method": "r²SCAN+rVV10", "program": "dft", "energy_above_hull_meV_per_atom": 56, "magnetic_order": "none"}, "notes_on_the_results": {"notes": ["Without the coupling, neither edge is a threefold level that lies clear of the other bands, so no split-off energy is given.", "Spins at the valence edge: the band's two branches lie within 1 meV of each other. Near Γ they part by 2αk, with a linear coefficient α of 0.05 eV Å along [0 1 0] and next to nothing across it. The spins keep mostly to one axis, along [1 0 0]. Their component along it makes up 99% of their squared length, with each direction of k weighted by its splitting squared. Rashba's pattern makes up 42% of the spins' squared length, with the same weights.", "Spins at the conduction edge: the band's two branches lie within 1 meV of each other. Near the zone-boundary point k = (0, 1, 0) they have no splitting that is linear in k, or one with a coefficient under 0.05 eV Å. The fit gives about 0.006, which is too small to be resolved here."]}, "run_times": {"this_property": ["r²SCAN single point, 2 runs (18 atoms): 22 s (24 k-points) and 39 s (96 k-points) on 4 vCPUs (AMD EPYC).", "r²SCAN single point with band energies (18 atoms, 24 k-points, bands at 48 k-points): 19 s on 16 vCPUs (AMD EPYC).", "r²SCAN single point with band energies (18 atoms, 24 k-points, bands at 8 k-points): 30 s on 4 vCPUs (AMD EPYC).", "r²SCAN+SOC single point with band energies (18 atoms, 24 k-points, with a search for the band edges over many further k-points): 1.7 min on 16 vCPUs (AMD EPYC).", "Together these used 39 vCPU-minutes."]}}